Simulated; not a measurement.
{"formula": "GaAl3O6", "space_group": "R-3", "property": "point defect", "of": {"defect": "N on O's site", "site": ["O", "18f", 0.0115, 0.7051, 0.3746]}, "method": {"name": "HSE06 supercell at one k-point, with the atoms held where r²SCAN left them after a search in PBEsol, and corrected for its size", "program": "VASP 6.6.1, with our DFT code for the band gap and the permittivities, and pydefect 0.10.1 for the correction", "known_error": "Only two deep acceptors' levels were checked, which were 0.06 and 0.13 eV deeper than measured."}, "notes": ["The remaining notes are on the crystal's structure and ground state.", "The gap in r²SCAN is typically 20 to 30% too narrow, by our tests."], "caution": "Some of these results are doubtful; see the notes after them.", "values": {"host_band_gap_eV": 6.88, "stable_charges": [3, 2, 0, -1], "further_charges_may_be_stable": true, "transition_levels": [{"charges": "+3/+2", "above_valence_band_eV": 1.11, "below_conduction_band_eV": 5.77}, {"charges": "+2/0", "above_valence_band_eV": 1.33, "below_conduction_band_eV": 5.56}, {"charges": "0/-1", "above_valence_band_eV": 2.6, "below_conduction_band_eV": 4.28}]}, "structure": {"cell": {"a": 4.816, "c": 26.233}, "sites": [["Ga", "6c", 0, 0, 0.0722], ["Al", "6c", 0, 0, 0.1751], ["Al", "6c", 0, 0, 0.3246], ["Al", "6c", 0, 0, 0.4272], ["O", "18f", 0.0011, 0.3114, 0.1259], ["O", "18f", 0.0115, 0.7051, 0.3746]], "relaxed_in": "r²SCAN", "starting_structure": "an ordered model of a disordered alloy, made by putting other elements into a structure from the Materials Project or the Crystallography Open Database and relaxing it with the learned potential PET-OMat"}, "ground_state": {"method": "r²SCAN", "program": "our DFT code", "energy_above_hull_meV_per_atom": 13, "magnetic_order": "none"}, "notes_on_the_results": {"notes": ["Charges from +3 to −1 were calculated, in a supercell of 80 atoms whose images lie 9.6 Å apart. There, at one mean-value k-point, away from Γ, VASP relaxed 15 defect structures with PBEsol, and then, with r²SCAN, the best at each charge that the defect held. A relaxation stops, often at its first step in the second functional, once it is predicted to gain under 4 meV more in the first or 8 meV in the second, and that gain is counted. One that runs out of steps may have up to 50 meV left. The size correction (after Kumagai and Oba) uses a static permittivity of 10.0 to 12.8 by axis. Of two sites it is on the one that is lowest at a charge of −1, by 0.18 eV in PBEsol. Its other charges were started only there, and on another site its levels may differ.", "VASP then ran HSE06 on five of the defect's structures and on the perfect cell, with the atoms held. Those are the states that were stable in r²SCAN or might become so, and the hybrid hasn't tested any other charge. The valence-band top is the perfect cell's highest level, moved by r²SCAN's step from its k-point to the true top, and the gap of 6.9 eV is HSE06's by our DFT code.", "As the Fermi level rises through the gap, the defect's charge goes from +3 to +2, then 0, then −1. (+3/+2) lies 1.11 eV above the valence-band top and 5.77 eV below the conduction-band bottom. (+2/0) lies 1.33 eV above the valence-band top and 5.56 eV below the conduction-band bottom. It takes more than one electron at once (negative U), and there the charge +1 lies 0.25 eV higher. (0/−1) lies 2.60 eV above the valence-band top and 4.28 eV below the conduction-band bottom.", "Counting from the valence-band top, the study from r²SCAN's energies, in the same gap, has (+3/+2) at 0.89 eV; (+2/0) at 1.31 eV; (0/−1) at 2.78 eV.", "At a charge of −1, it has 3 Al at 1.83 to 1.92 Å and 1 Ga at 1.85 Å, where O had 3 Al at 1.86 to 2.00 Å and 1 Ga at 1.91 Å. At a charge of 0, with one unpaired electron and 77% of the atoms' spin on one N, it has 3 Al at 1.89 to 2.03 Å and 1 Ga at 1.90 Å, where O had 3 Al at 1.86 to 2.00 Å and 1 Ga at 1.91 Å. At a charge of +2, with one unpaired electron and 68% of the atoms' spin on one N, it has 1 O at 1.46 Å, 2 Al at 1.95 to 2.09 Å and 1 Ga at 2.10 Å, where O had 3 Al at 1.86 to 2.00 Å and 1 Ga at 1.91 Å, and lies 0.6 Å off the site, and one O atom has moved 0.8 Å towards the defect's site. At a charge of +3, it has 2 O at 1.46 to 1.51 Å and 1 Ga at 2.08 Å, where O had 3 Al at 1.86 to 2.00 Å and 1 Ga at 1.91 Å, and lies 1.2 Å off the site.", "At a charge of +2, HSE06 leaves a force of 0.7 eV/Å, net of any in the perfect cell, on an atom, so that state might gain up to some tenths of an eV by relaxing.", "No charge more positive than +3 was calculated, though it may reach one, so a level may be missing. Only the nearest neighbours are listed, so longer bonds may be left out.", "In the study in r²SCAN, the last hole at a charge of +3 is bound hardly more deeply, if at all, than one that traps itself in the perfect crystal, which gains 0.88 eV with its self-interaction avoided. So it may belong or pass to the host, and that charge may not be stable. HSE06 often makes so wide a gap too narrow, by a few tenths of an eV or, in the widest, by over 2 eV, so levels may lie further from one edge or both than is given, and one just inside the true gap may be missed."]}, "run_times": {"this_property": ["Our DFT code, r²SCAN single point (20 atoms, 50 k-points): 4 s on 4 vCPUs (AMD EPYC 9R45).", "Our DFT code, HSE06 single point with band energies (20 atoms, 32 k-points, bands at 1 k-point): 32 s on 16 vCPUs (AMD EPYC).", "Our DFT code, r²SCAN single point with band energies (20 atoms, 108 k-points, bands at 4 k-points): 10 s on 4 vCPUs (AMD EPYC).", "Our DFT code, r²SCAN DFPT Γ-point phonons, permittivity and Born charges with their ground state (20 atoms, 50 k-points, 50-point k-mesh for the density and further k-points of its own for the field's response): 23 s on 16 vCPUs (AMD EPYC).", "pydefect, finite-size charge corrections, 21 runs: 2 to 3 s each on 4 vCPUs, summing to 43 s.", "Its runs, timed or not, include those on the perfect crystal, and the semilocal search for the defect's structures."]}}